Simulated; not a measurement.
{"formula": "SrMg8Pd4", "space_group": "I4/mmm", "property": "orbital make-up of the electronic states", "method": {"name": "r²SCAN, with Löwdin's projections of the states", "program": "our DFT code", "known_error": "In our tests on 61 crystals, our DFT code and VASP agreed within 0.05 eV on a centre and 1 point on a share nine times in ten, but another choice of orbitals often changes a share by 10 to 60% of itself, and typically moves a centre by 0.1 eV, or by 0.3 for an early metal's d and 0.7 for a metal's p."}, "notes": ["Our DFT code projects the states on free atoms' orbitals, made orthogonal by Löwdin's method, and our own script averages over energy, so counts and shares are approximate.", "A shell's centre is the mean energy of the middle 80% of its filled states, over all its element's atoms, and its marks are the means around their 10% and 90% points. Its count includes its share of the bonds, so a formally empty shell has one too.", "Energies are from the Fermi level, and states are counted down to −12 eV. A shell may have gaps between its marks, so its centre is a mean and needn't be a level. Weight in a distant band can pull a mark far out, and the centre too.", "Densities of states are of both spins, and are converged to about 5%, except beside narrow peaks and in dips. Those at the Fermi level are averaged over about 0.1 eV, so beside a steep edge they take in its tail.", "The empty d shell of Sr is projected on for the shares, and not for the counts.", "The d shell of Sr is wide enough to take in part of the neighbours' states, so its weight at the Fermi level can be too high."], "caution": "Some of these results are doubtful; see the notes after them.", "structure": {"cell": {"a": 9.484, "c": 5.678}, "sites": [["Sr", "2a", 0, 0, 0], ["Mg", "8i", 0.3387, 0, 0], ["Mg", "8j", 0.2747, 0.5, 0], ["Pd", "8f", 0.25, 0.25, 0.25]], "relaxed_in": "r²SCAN", "starting_structure": "a calculated one from the Alexandria database"}, "values": {"filled_shells": {"Pd 4d": {"electrons_per_atom": 9.6, "centre_eV": -3.1, "lower_mark_eV": -4.1, "upper_mark_eV": -1.9}}, "states_at_the_fermi_level_per_eV_per_atom": 0.4, "mean_states_per_eV_per_atom_in_ranges_from_the_fermi_level": {"−1.5 to 0 eV": 0.37, "−0.3 to 0 eV": 0.41, "0 to 0.3 eV": 0.41, "0 to 1.5 eV": 0.42}, "shares_at_the_fermi_level_percent": {"Sr 4d": 18, "Pd 4d": 10, "the rest": 72}, "states_at_the_fermi_level_per_eV_per_atom_of_its_element": {"Sr 4d": 0.95, "Pd 4d": 0.13}}, "ground_state": {"method": "r²SCAN", "program": "our DFT code", "energy_above_hull_meV_per_atom": 39, "magnetic_order": "none"}, "notes_on_the_results": {"notes": ["Within 1.5 eV of the Fermi level the density of states, per eV and atom and averaged over about 0.1 eV, is highest (0.50) at +0.55 eV. Within 1.5 eV of the Fermi level it is lowest (0.27) at the upper end of that range.", "The rest of the states lies in shells that aren't named, such as most elements' outer s, or in no orbital, as between the atoms. At the Fermi level it is so large that the named shells are a poor description. Most metals' empty p shells aren't projected on, so their neighbours' counts and shares take in part of that weight."]}, "run_times": {"this_property": ["Our DFT code, r²SCAN single point with density of states, 2 runs (13 atoms, 7×7×7 k-mesh, 14×14×14 k-mesh for the density of states): 34 to 35 s each on 16 vCPUs (AMD EPYC).", "Of these, the runs added for the analysis of the shells (methods run: r²SCAN) used 9.3 vCPU-minutes.", "Of these, the runs added for the analysis of the Fermi level (methods run: r²SCAN) used 9.1 vCPU-minutes.", "A calculation may also rest on runs that weren't added for it."]}}